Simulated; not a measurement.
{"formula": "K3Ba2PaSe6", "space_group": "C2/m", "property": "orbital make-up of the electronic states", "method": {"name": "r²SCAN+rVV10, with Löwdin's projections of the states", "program": "our DFT code", "known_error": "In our tests on 61 crystals, our DFT code and VASP agreed within 0.05 eV on a centre and 1 point on a share nine times in ten, but another choice of orbitals often changes a share by 10 to 60% of itself, and typically moves a centre by 0.1 eV, or by 0.3 for an early metal's d and 0.7 for a metal's p."}, "notes": ["Our DFT code projects the states on free atoms' orbitals, made orthogonal by Löwdin's method, and our own script averages over energy, so counts and shares are approximate.", "A shell's centre is the mean energy of the middle 80% of its filled states, over all its element's atoms, and its marks are the means around their 10% and 90% points. Its count includes its share of the bonds, so a formally empty shell has one too.", "Energies are from the valence-band top, and states are counted down to −12 eV, or −17 for K 3p, Ba 5p, Pa 6d and Se 4p. A shell may have gaps between its marks, so its centre is a mean and needn't be a level. Weight in a distant band can pull a mark far out, and the centre too.", "In reality the 5f states of Pa are much changed by spin–orbit coupling and by correlation, which are left out, so their figures are only a rough guide.", "The shares of the highest filled and the lowest empty state are means over any states that are degenerate with them. Those within 0.3 eV can differ, since a flatter band nearby can outweigh that state.", "The rest of the states lies in shells that aren't named, such as most elements' outer s, or in no orbital, as between the atoms. Most metals' empty p shells aren't projected on, so their neighbours' counts and shares take in part of that weight.", "The empty d shell of Ba is projected on for the shares, and not for the counts.", "The d shells of Ba and Pa are wide enough to take in part of the neighbours' states, so their weight in the filled states can be too high.", "These states are calculated without spin–orbit coupling, which would split Ba 5p and Se 4p.", "The remaining notes are on the crystal's structure and ground state.", "Few compounds of Pa have been made, so a missing competing phase is likelier than usual.", "The gap in r²SCAN+rVV10 is typically 20 to 30% too narrow, by our tests.", "With spin–orbit coupling a gap in r²SCAN+rVV10 is usually too narrow, so it needn't be nearer the real one than the gap without."], "structure": {"cell": {"a": 7.89, "b": 13.631, "c": 7.916, "beta": 109.71}, "sites": [["K", "2a", 0, 0, 0], ["K", "4g", 0, 0.3283, 0], ["Ba", "4h", 0, 0.1661, 0.5], ["Pa", "2d", 0, 0.5, 0.5], ["Se", "4i", 0.2832, 0, 0.7159], ["Se", "8j", 0.2191, 0.3537, 0.7181]], "relaxed_in": "r²SCAN+rVV10", "starting_structure": "a calculated one from the Alexandria database"}, "values": {"filled_shells": {"K 3p": {"electrons_per_atom": 6.0, "centre_eV": -12.97, "lower_mark_eV": -13.1, "upper_mark_eV": -12.8}, "Ba 5p": {"electrons_per_atom": 6.0, "centre_eV": -11.89, "lower_mark_eV": -12.4, "upper_mark_eV": -10.6}, "Pa 6d": {"electrons_per_atom": 2.8, "centre_eV": null, "lower_mark_eV": null, "upper_mark_eV": -1.4}, "Pa 5f": {"electrons_per_atom": 1.7, "centre_eV": -0.66, "lower_mark_eV": -1.5, "upper_mark_eV": -0.4}, "Se 4p": {"electrons_per_atom": 5.0, "centre_eV": -1.06, "lower_mark_eV": -2.0, "upper_mark_eV": -0.3}}, "shares_within_0.3_eV_of_the_valence_band_top_percent": {"Se 4p": 92, "Ba 5d": 3, "Pa 5f": 2, "the rest": 3}, "shares_within_0.3_eV_of_the_conduction_band_bottom_percent": {"Pa 5f": 93, "Se 4p": 4, "Ba 5d": 2, "the rest": 1}, "shares_of_the_highest_filled_state_percent": {"Se 4p": 97, "the rest": 3}, "shares_of_the_lowest_empty_state_percent": {"Pa 5f": 96, "Ba 5d": 3, "the rest": 1}}, "ground_state": {"method": "r²SCAN+rVV10", "program": "our DFT code", "energy_above_hull_meV_per_atom": 0, "magnetic_order": "none"}, "notes_on_the_results": {"notes": ["Part of Pa 6d lies far down, among the s bands, which pull its lower mark down to −11.3 eV, and can pull its centre too, which comes out at −3.08 eV, so neither is given as a value.", "The highest energy at which K 3p holds most of the states is −12.88 eV, and the next band begins 0.35 eV above that. The highest energy at which Ba 5p holds most of the states is −11.78 eV, and the next band begins 0.20 eV above that."]}, "run_times": {"this_property": ["Our DFT code, r²SCAN+rVV10 single point with density of states, 2 runs (12 atoms, 4×4×4 k-mesh, 648-point k-mesh for the density of states): 78 s to 1.9 min each on 16 vCPUs (Intel Xeon).", "Of these, the runs added for the analysis of the shells (methods run: r²SCAN+rVV10) used 21 vCPU-minutes.", "Of these, the runs added for the analysis of the band edges (methods run: r²SCAN+rVV10) used 30 vCPU-minutes.", "A calculation may also rest on runs that weren't added for it."]}}